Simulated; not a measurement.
{"formula": "VIr2Pd", "space_group": "Ama2", "property": "electric field gradients and quadrupole couplings", "method": {"name": "r²SCAN", "program": "our DFT code", "known_error": "These runs use's own PAW data, which differ from the ground state's."}, "notes": ["The gradients are for atoms at rest. Vzz is the tensor's principal value of largest size. A coupling is the size of eQVzz/h, for the isotope's tabulated quadrupole moment Q (Stone, IAEA, INDC(NDS)-0833, 2021). A site's number counts its element's sites in the structure's order.", "Spin–orbit coupling is left out, which can move the gradients at and beside Ir. In our tests it moved some heavy elements' by next to nothing, and Bi's in Bi₂Se₃ by over half."], "caution": "Some of these results are doubtful; see the notes after them.", "structure": {"cell": {"a": 4.342, "b": 9.452, "c": 5.423}, "sites": [["V", "4b", 0.25, 0.1708, 0], ["Ir", "4b", 0.25, 0.1694, 0.4949], ["Ir", "4b", 0.25, 0.4179, 0.7469], ["Pd", "4b", 0.25, 0.4171, 0.2514]], "relaxed_in": "r²SCAN", "starting_structure": "a calculated one from the Open Quantum Materials Database"}, "values": {"sites": {"V": {"Vzz_1e21_V_per_m2": 2.73, "asymmetry": 0.56, "isotope": "51V", "quadrupole_coupling_size_MHz": 3.43, "highest_NQR_line_MHz": 0.711}, "Ir1": {"Vzz_1e21_V_per_m2": 11.0, "asymmetry": 0.16, "Vzz_axis": "at 76° to its shortest bond (to V)", "isotope": "191Ir", "quadrupole_coupling_size_MHz": 217, "highest_NQR_line_MHz": 109}, "Ir2": {"Vzz_1e21_V_per_m2": 9.08, "asymmetry": 0.94, "Vzz_axis": "at 74° to its shortest bond (to Ir)", "isotope": "191Ir", "quadrupole_coupling_size_MHz": 179, "highest_NQR_line_MHz": 102}, "Pd": {"Vzz_1e21_V_per_m2": 2.22, "asymmetry": 0.24, "isotope": "105Pd", "quadrupole_coupling_size_MHz": 35.4, "highest_NQR_line_MHz": 10.5}}}, "ground_state": {"method": "r²SCAN", "program": "our DFT code", "energy_above_hull_meV_per_atom": 84, "magnetic_order": "none"}, "notes_on_the_results": {"notes": ["By Löwdin's projections in our DFT code, Ir1's d orbitals hold 7.94 electrons, and dxy + dx²−y² − (dxz + dyz)/2 − dz² is −0.03, with z along the axis of Vzz; Ir2's d orbitals hold 7.89 electrons, and dxy + dx²−y² − (dxz + dyz)/2 − dz² is −0.05, with z along the axis of Vzz. These counts move charge from anions to cations, so they compare only between sites with like neighbours, and to about 0.03 electron. A positive imbalance makes Vzz more positive, but uneven p orbitals, which aren't counted, often outweigh it.", "The gradient at Pd is what is left of large parts that cancel. In our repeats of gradients over 0.3 × 10²¹ V/m² that passed our other checks, our DFT code's and VASP's sizes differed by over a quarter at 3 of 36 sites of Pd.", "The gradient at Ir1 and Ir2 is less sure than the known error says.", "At V and Pd, a coarser mesh of k-points may change the gradient by up to a quarter, or by 0.04 × 10²¹ V/m² where it is small.", "Where the asymmetry is near 1, Vzz's sign and axis say little."]}, "run_times": {"this_property": ["Our DFT code, r²SCAN single point with electric field gradients (8 atoms, 3,510 k-points): 5.1 min on 4 vCPUs (Intel Xeon).", "Our DFT code, r²SCAN single point with electric field gradients on a coarser k-mesh as a check (8 atoms, 1,728 k-points): 3.8 min on 4 vCPUs (Intel Xeon).", "Our DFT code, r²SCAN single point (8 atoms, 864 k-points): 54 s on 4 vCPUs (AMD EPYC).", "Together these used 39 vCPU-minutes."]}}